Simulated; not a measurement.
{"formula": "NiWO4", "space_group": "P2/c", "property": "the gap in a hybrid made for molecules, with unscreened exchange at long range", "method": {"name": "a long-range corrected hybrid, starting from the crystal as relaxed in r²SCAN+U (U = 2.4 eV on Ni and 3 eV on W)", "program": "dft", "settings": {"hybrid": "LC-wPBE"}, "run_in": "LC-ωPBE", "as_run": ["The DFT code calculated the crystal as relaxed in r²SCAN+U, with no atom moved and in its magnetic order, in LC-ωPBE, which has no exact exchange at short range and 100% at long range, on PBE."], "in_general": "CAM-B3LYP (Yanai et al., 2004) and LC-ωPBE (Vydrov and Scuseria, 2006) lack a crystal's screening. Spin–orbit coupling and zero-point motion are left out. Allowing for those, in our tests CAM-B3LYP's gaps were 1 to 3 eV too wide in semiconductors and main-group oxides, and LC-ωPBE's 4 to 5, reaching 5 and 7 with partly filled d shells. CAM-B3LYP was within about 1 eV in alkali halides and alkaline-earth fluorides. The DFT code gives the levels and the moments. Our own scripts find the band edges, taking levels between the k-mesh's points from a like hybrid of shorter range."}, "notes": ["The DFT code calculated the crystal as relaxed in r²SCAN+U, with no atom moved and in its magnetic order, in LC-ωPBE, which has no exact exchange at short range and 100% at long range, on PBE."], "values": {"band_gap_by_LC-ωPBE_in_eV": 9.17}, "structure": {"cell": {"a": 4.611, "b": 5.674, "c": 4.918, "beta": 89.97}, "sites": [["Ni", "2e", 0, 0.1581, 0.25], ["W", "2f", 0.5, 0.6799, 0.25], ["O", "4g", 0.2421, 0.1227, 0.5967], ["O", "4g", 0.2809, 0.392, 0.068]], "relaxed_in": "r²SCAN+U (U = 2.4 eV on Ni and 3 eV on W)", "starting_structure": "a measured one from the Crystallography Open Database"}, "notes_on_the_results": {"notes": ["Band gap (LC-ωPBE): 9.17 eV, indirect. The least direct gap is 9.37 eV. That is in the zone of the magnetic cell, which is twice as large as the crystal's primitive cell and folds its bands. r²SCAN+U's own gap is 3.14 eV, and its least direct gap is 3.28 eV.", "Moments in LC-ωPBE: Ni 1.72 (1.70 before) μB, with a net moment of 0.00 μB per formula unit."]}, "run_times": {"this_calculation": ["LC-ωPBE single point (24 atoms, 24 k-points, spin-polarised): 2.5 min on 16 vCPUs (Intel Xeon).", "The DFT code, double-range-separated hybrid single point with band energies (24 atoms, 24 k-points, bands at 9 k-points, spin-polarised): 7.3 min on 16 vCPUs (Intel Xeon).", "Together these used 2.6 vCPU-hours."]}}